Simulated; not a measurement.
{"reaction": "Zr(MeCp)H3 → Zr(MeCp)H2 + H", "what": "Loss of H from trihydrido(methylcyclopentadienyl)zirconium as a radical, in the gas", "ligands": {"MeCp": "methylcyclopentadienyl"}, "about": "Each species is calculated as one uncharged molecule in vacuum, in its lowest form found, whatever its form in a real solid, liquid or vapour. Molecules are chosen to fill series, and some have never been made.", "series": ["Loss of H from M(MeCp)H3 as a radical, in the gas", "Loss of X from Zr(MeCp)X3 as a radical, in the gas", "Loss of H from ZrH3Z as a radical, in the gas"], "method": {"program": "The DFT code, in Gaussian basis sets, with all electrons and scalar relativity (X2C).", "structures": "Shapes, conformers and spins were searched with the learned potential OrbMol-v2. The lowest few of each spin were then relaxed in PBE0-D3(BJ), which also gave the harmonic vibrations. That used x2c-TZVPPall on C and H, and the energies' basis on other atoms.", "energies": "Single points on those structures, each with a search for lower electronic states, in x2c-TZVPPall (quadruple zeta from K on) with added diffuse functions, and with no counterpoise correction. Open shells are unrestricted, and so is a singlet where that lowers it. Each species has the spin that is lowest in ωB97M-V, which is the main method. ωB97M(2) is a double hybrid. Its second-order term can fail badly for a partly filled d shell, above all in the first row.", "CCSD(T)": "On restricted Hartree–Fock orbitals, in x2c-TZVPPall, plus MP2's change on going to x2c-QZVPPall with added diffuse functions. Hf to Hg instead have cc-pwCVTZ-PP and cc-pwCVQZ-PP, with core potentials. The valence is correlated, with any shells just under it, and the rest is frozen. It isn't extrapolated to a complete basis.", "thermal_terms": "An ideal gas at 1 bar, of rigid rotors with PBE0-D3(BJ)'s unscaled harmonic vibrations. The entropy of modes under about 100 cm⁻¹ is damped by Grimme's formula. Only one conformer counts, so entropies and free energies of floppy molecules are rough. All the methods share these terms, and the spin–orbit shift.", "charges_and_bond_orders": "Intrinsic charges and spin populations come from the DFT code's own form of intrinsic atomic orbitals, and bond orders are Wiberg–Mayer indices in similar orbitals.", "spin_orbit_coupling": "Its shift is that of self-consistent two-component PBE0, in a triple-zeta basis with spin–orbit core potentials on heavy atoms. A light degenerate radical has its first-order lowering instead, and a free F, Cl or Br atom has its hydride's shift plus that lowering (an atom's from the DFT code's built-in PBE atom)."}, "check_against_measurements": "This reaction counts as unchecked, as the check had too few cases like it. On 30 measured transition metals' bond enthalpies (nearly all to F, Cl or methyl, and none of them to Zr or Hf), ωB97M-V is off by a mean of 18 kJ/mol (4.8%), and passes the marks that were set beforehand.", "check_of_the_search": "Of 139 random reactions that were searched again, with 2.5 times the effort and other random starts, 0 of 263 species and 2 of 32 saddles came out over 4 kJ/mol lower. The largest fall in a barrier was 41 kJ/mol (13%). The reaction enthalpies moved by a mean of 0.1 kJ/mol (0.04%). That leaves out 1 whose repeat hadn't ended.", "products_less_reactants": {"enthalpy_at_298_K_kJ_per_mol": {"ωB97M-V": 309.0, "PBE0-D3(BJ)": 295.2, "r²SCAN-D4": 299.1, "ωB97M(2)": 308.0, "CCSD(T)": 311.3}, "agreement": "The 5 values agree on its sign. They span 16 kJ/mol, or 5% of ωB97M-V's.", "its_parts_kJ_per_mol": {"ωB97M-V electronic energy": 323.0, "spin–orbit shift": -0.1, "PBE0-D3(BJ) zero-point energy": -19.7, "heating to 298 K": 5.8}, "PBE0-D3(BJ)_entropy_at_298_K_J_per_mol_K": 124, "ωB97M-V_Gibbs_energy_at_1_bar_kJ_per_mol": {"298 K": 272, "500 K": 246, "700 K": 219}, "D3(BJ)_dispersion's_part_of_PBE0's_value_kJ_per_mol": 3.0}, "the_broken_bond_in_PBE0-D3(BJ)": {"ligand": "H", "distances_Å": {"Zr–H": 1.867}, "bond_order": 0.85, "relaxed_force_constant_N_per_m": 149, "ligand's_intrinsic_charge_e": -0.33, "ligand's_Bader_charge_e": -0.57, "electronic_energy_to_part_the_unrelaxed_fragments_kJ_per_mol": 314, "their_relaxation_afterwards_kJ_per_mol": {"the rest": -5, "the ligand": 0}}, "ceilings_on_the_rate": {"method": "A rough ceiling, as no path was searched: the equilibrium constant, times the rate at which the two products would rejoin if every collision of hard spheres 5 Å across did so, and at most kT/h. A barrier to rejoining, a change of spin or the need to line up makes the real rate lower, perhaps by powers of ten. It's the forward rate alone, in the high-pressure limit, so a small molecule at a reactor's pressure can be far slower, and a surface far faster. The rates aren't checked against measurements, and an error of 10 kJ/mol changes one 8-fold at 300 °C. The methods share their entropies, whose error can be tenfold too, and isn't in the spread.", "200 °C": {"log10_of_the_rate_per_s": {"ωB97M-V": -17.0, "PBE0-D3(BJ)": -15.4, "r²SCAN-D4": -15.9, "ωB97M(2)": -16.9, "CCSD(T)": -17.2}, "spread_across_methods_in_powers_of_ten": 1.8, "in_ωB97M-V": {"set_by": "the products' parting", "ΔH_kJ_per_mol": 311, "log10_of_the_prefactor_of_exp(−ΔH/RT)_per_s": 17.4}}, "300 °C": {"log10_of_the_rate_per_s": {"ωB97M-V": -11.0, "PBE0-D3(BJ)": -9.7, "r²SCAN-D4": -10.1, "ωB97M(2)": -10.9, "CCSD(T)": -11.2}, "spread_across_methods_in_powers_of_ten": 1.5, "in_ωB97M-V": {"set_by": "the products' parting", "ΔH_kJ_per_mol": 312, "log10_of_the_prefactor_of_exp(−ΔH/RT)_per_s": 17.4}}, "400 °C": {"log10_of_the_rate_per_s": {"ωB97M-V": -6.8, "PBE0-D3(BJ)": -5.7, "r²SCAN-D4": -6.0, "ωB97M(2)": -6.7, "CCSD(T)": -7.0}, "spread_across_methods_in_powers_of_ten": 1.2, "in_ωB97M-V": {"set_by": "the products' parting", "ΔH_kJ_per_mol": 312, "log10_of_the_prefactor_of_exp(−ΔH/RT)_per_s": 17.4}}}, "species": [{"species": "Zr(MeCp)H3", "name": "trihydrido(methylcyclopentadienyl)zirconium", "formula": "C6H10Zr", "spin": "singlet", "starts_relaxed": {"by the learned potential": 24, "by DFT, until clearly higher": 2}, "in_PBE0-D3(BJ)": {"bonds_to_the_centre": [{"ligand": "MeCp", "count": 1, "binds": "by 5 of its 5 possible donor atoms", "distances_Å": {"Zr–C": [2.46, 2.46, 2.467, 2.467, 2.475]}, "sum_of_those_bonds'_orders": 1.42, "ligand's_intrinsic_charge_e": -0.15}, {"ligand": "H", "count": 3, "distances_Å": {"Zr–H": 1.866}, "bond_order": 0.84, "relaxed_force_constant_N_per_m": 149, "ligand's_intrinsic_charge_e": -0.33}], "angles_degrees": {"H–Zr–H": [113, 114], "H–Zr–MeCp": [104, 107]}, "centre's_charge_e": {"intrinsic": 1.14, "Bader": 2.09}, "dipole_moment_D": 1.87, "highest_filled_level_eV": -7.47, "orbital_gap_eV": 5.92, "zero_point_energy_kJ_per_mol": 340.4, "entropy_at_298_K_J_per_mol_K": 374, "strongest_harmonic_infrared_bands_[cm⁻¹,km/mol]": [[613, 438], [667, 135], [832, 104], [1606, 887], [1650, 291]], "atoms_Å": "Zr 0.000 0.000 0.000; C -1.122 1.914 1.078; C -1.616 0.753 1.716; C -3.014 0.241 1.657; C -0.535 0.154 2.404; C 0.619 0.941 2.187; C 0.256 2.028 1.369; H -1.703 2.585 0.466; H -3.042 -0.845 1.752; H -3.610 0.662 2.471; H -3.496 0.517 0.718; H -0.588 -0.755 2.981; H 1.613 0.731 2.550; H 0.925 2.790 1.000; H -1.161 0.650 -1.309; H -0.366 -1.759 0.503; H 1.803 0.313 -0.373"}}, {"species": "Zr(MeCp)H2", "name": "dihydrido(methylcyclopentadienyl)zirconium", "formula": "C6H9Zr", "spin": "doublet", "⟨S²⟩_in_ωB97M-V": 0.752, "starts_relaxed": {"by the learned potential": 24, "by DFT, until clearly higher": 3}, "in_PBE0-D3(BJ)": {"bonds_to_the_centre": [{"ligand": "MeCp", "count": 1, "binds": "by 5 of its 5 possible donor atoms", "distances_Å": {"Zr–C": [2.419, 2.426, 2.453, 2.475, 2.502]}, "sum_of_those_bonds'_orders": 1.49, "ligand's_intrinsic_charge_e": -0.23}, {"ligand": "H", "count": 2, "distances_Å": {"Zr–H": 1.888}, "bond_order": 0.81, "relaxed_force_constant_N_per_m": 135, "ligand's_intrinsic_charge_e": -0.36}], "angles_degrees": {"H–Zr–H": [120], "H–Zr–MeCp": [107, 113]}, "centre's_charge_e": {"intrinsic": 0.95, "Bader": 1.69}, "centre's_intrinsic_spin_population": 0.99, "dipole_moment_D": 2.45, "highest_filled_level_eV": -4.66, "orbital_gap_eV": 3.05, "zero_point_energy_kJ_per_mol": 320.6, "entropy_at_298_K_J_per_mol_K": 384, "strongest_harmonic_infrared_bands_[cm⁻¹,km/mol]": [[289, 62], [386, 78], [618, 139], [1565, 505], [1590, 330]], "atoms_Å": "Zr 0.000 0.000 0.000; C 1.357 -0.408 2.003; C 0.027 -0.651 2.416; C -0.742 0.138 3.419; C -0.453 -1.757 1.684; C 0.575 -2.208 0.824; C 1.701 -1.380 1.027; H 2.004 0.362 2.397; H -0.677 -0.330 4.405; H -0.353 1.153 3.511; H -1.799 0.197 3.153; H -1.449 -2.167 1.752; H 0.509 -3.033 0.132; H 2.644 -1.460 0.509; H 0.988 -0.258 -1.587; H -1.880 -0.084 -0.038"}}, {"species": "H", "name": "hydrogen atom", "formula": "H", "smiles": "[H]", "spin": "doublet", "⟨S²⟩_in_ωB97M-V": 0.75}], "run_times": ["search over shapes, conformers and spins, with the learned potential OrbMol-v2, 2 runs (16 to 17 atoms): 61 to 69 s each on 4 vCPUs (AMD EPYC).", "PBE0-D3(BJ) relaxations and vibrations, in the DFT code, 2 runs (16 to 17 atoms): 386 to 800 s each on 8 vCPUs (AMD EPYC).", "single points in four functionals, with PBE0's charges and bond orders, in the DFT code, 2 runs (16 to 17 atoms): 130 to 253 s each on 8 vCPUs (AMD EPYC).", "PBE0-D3(BJ) relaxations and vibrations, in the DFT code (1 atoms): 4 s on 4 vCPUs (Intel Xeon).", "single points in four functionals, with PBE0's charges and bond orders, in the DFT code (1 atoms): 7 s on 4 vCPUs (Intel Xeon).", "PBE0 single points without and with spin–orbit coupling, in the DFT code, 3 runs (1 to 17 atoms): 3 to 145 s each on 4 vCPUs (AMD EPYC).", "CCSD(T) in a triple-zeta basis, and MP2 in a quadruple-zeta one, in the DFT code (17 atoms): 248 s on 16 vCPUs (AMD EPYC).", "CCSD(T) in a triple-zeta basis, and MP2 in a quadruple-zeta one, in the DFT code, in which at least one calculation stopped for want of memory (16 atoms): 237 s on 16 vCPUs (AMD EPYC).", "CCSD(T) in a triple-zeta basis, and MP2 in a quadruple-zeta one, in the DFT code (16 atoms): 830 s on 32 vCPUs (AMD EPYC).", "CCSD(T) in a triple-zeta basis, and MP2 in a quadruple-zeta one, in the DFT code (1 atoms): 2 s on 4 vCPUs (AMD EPYC).", "PBE0-D3(BJ) single points of the two unrelaxed fragments, in the DFT code (16 atoms): 18 s on 4 vCPUs (AMD EPYC)."]}